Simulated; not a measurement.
{"formula": "Eu3SiO6", "space_group": "Cmc2_1", "property": "relaxed structure and formation energy", "method": {"name": "r²SCAN", "program": "dft", "known_error": "On oxides and halides in our tests, it missed measured formation enthalpies by 0.07 eV per atom and volumes by 1% on average. Its competing phases and elements may have used any of our builds. Put on one zero, their energies agreed within 0.13 meV per atom in nine of ten, but about one magnetic run in fifty ended in another state."}, "notes": ["A learned potential took the relaxation's first steps, and DFT finished it. No distortion of lower symmetry was looked for, except any that an order of spins or orbitals brings, so the crystal may be unstable against one.", "The hull is built from a list of measured and predicted phases of these elements, in the same method. Most of those were relaxed by a learned potential and then loosely by DFT, which in a few left the potential's cell as it was.", "A label such as Eu1 counts that element's sites, in the structure's order.", "Our list of phases has no other structure of this formula, so none was compared.", "r²SCAN can make the volume of a compound of divalent Eu 5% too small. It also binds trivalent Eu too weakly, by about 0.6 eV for each Eu atom beyond its usual error, in our test against measurement.", "r²SCAN can choose the wrong magnetic order in a metal."], "caution": "Some of these results are doubtful; see the notes after them.", "values": {"formation_energy_eV_per_atom": -3.297, "energy_above_hull_meV_per_atom": 0, "cohesive_energy_eV_per_atom": 6.12, "band_gap_eV": 0.0, "states_at_fermi_level_per_eV_per_atom": 0.99, "unenhanced_sommerfeld_coefficient_mJ_per_K2_per_mol_of_atoms": 2.32, "density_g_per_cm3": 6.74, "volume_Å3_per_atom": 14.3, "magnetic_order": "ferromagnetic", "kind_of_order_is_decided_in_this_method": false, "net_moment_μB_per_formula_unit": 19.0, "dimensions_of_bonding": 3, "is_polar": true, "nearest_neighbours_Å": {"Si–O": 1.64, "Eu–O": 2.23}, "neighbours": {"Eu1": "7 O (4 at 2.32 to 2.33 and 3 at 2.62 to 2.66 Å)", "Eu2": "7 O at 2.23 to 2.72 Å", "Si": "4 O (1 at 1.64 and 3 at 1.65 Å) [SiO₄ tetrahedron, angles 104 to 114°]", "O1 and O3": "1 Si at 1.64 to 1.65 Å and 3 Eu at 2.40 to 2.66 Å", "O2": "1 Si at 1.65 Å and 4 Eu (2 at 2.66 and 2 at 2.72 Å)", "O4": "4 Eu at 2.23 to 2.33 Å"}, "shortest_distances_of_other_pairs_Å": {"Eu–Si": 3.23, "Eu–Eu": 3.56}, "lowest_mixture_of_other_formulas": [{"formula": "Eu5Si3O13", "space_group": "P6_3/m", "share_of_atoms": 0.7, "formation_energy_eV_per_atom": -3.287, "structure_is_from": "the Materials Project"}, {"formula": "Eu3O4", "space_group": "Pnma", "share_of_atoms": 0.156, "formation_energy_eV_per_atom": -3.175, "structure_is_from": "the Materials Project"}, {"formula": "Eu6O7", "space_group": "C2/m", "share_of_atoms": 0.144, "formation_energy_eV_per_atom": -3.15, "structure_is_from": "our own calculations"}], "energy_above_that_mixture_meV_per_atom": -47}, "structure": {"cell": {"a": 9.103, "b": 11.458, "c": 5.483}, "sites": [["Eu", "4a", 0, 0.1026, 0], ["Eu", "8b", 0.1953, 0.3958, 0.0334], ["Si", "4a", 0, 0.3076, 0.5777], ["O", "4a", 0, 0.2922, 0.2807], ["O", "4a", 0, 0.4445, 0.671], ["O", "8b", 0.1424, 0.2459, 0.711], ["O", "8b", 0.1592, 0.012, 0.2699]], "relaxed_in": "r²SCAN", "before_relaxation": {"source": "a guess, made by putting other elements into another crystal's structure, and relaxing or resizing it with learned potentials", "space_group": "Cmc2_1", "cell": {"a": 9.103, "b": 11.463, "c": 5.481}, "sites": [["Eu", "4a", 0, 0.1025, 0], ["Eu", "8b", 0.1951, 0.3958, 0.0363], ["Si", "4a", 0, 0.3075, 0.5815], ["O", "4a", 0, 0.2925, 0.2843], ["O", "4a", 0, 0.4444, 0.6767], ["O", "8b", 0.1426, 0.2455, 0.7147], ["O", "8b", 0.1594, 0.0126, 0.2699]]}}, "notes_on_the_results": {"notes": ["The states at the Fermi level are averaged over about 0.1 eV. Its bands overlap so little that this average may be what gives it most of them, so they and the Sommerfeld coefficient are only rough.", "Through its 7 O, Eu1 shares edges with 8 Eu and 1 Si, and corners with 2 Eu and 1 Si. Through its 7 O, Eu2 shares a face with 1 Eu, edges with 5 Eu and 1 Si, and corners with 5 Eu and 3 Si. Through its 4 O, Si shares edges with 3 Eu, and corners with 7 Eu.", "The formation energy is relative to distorted bcc Eu (antiferromagnetic in r²SCAN), diamond Si and O₂ molecules.", "The relaxed crystal is itself among the listed phases, one built by analogy with a form of Eu₃GaO₆.", "Its Eu has a moment of about 6 μB, which marks it as trivalent, or nearly so. The real trivalent ion has no moment in its ground state, since its orbital moment, which is left out here, cancels its spin. r²SCAN also puts its one empty majority-spin 4f level at or just above the Fermi level, which closes any real gap or makes it far too narrow.", "The magnetic order is undecided, since the lowest states are too close to rank with confidence.", "Any gap is under 0.05 eV, as the valence and conduction bands touch or nearly do. r²SCAN puts europium's filled 4f states too high, which often closes a gap, and then makes its magnetic order unreliable. In that functional the crystal's electrons nearly fill whole bands, so the real one may well be a semiconductor."]}, "run_times": {"relaxation_and_ground_state": ["The learned potential PET-OMat, first guess at the structure, which DFT may not use (20 atoms): 11 s on 4 vCPUs (AMD EPYC).", "r²SCAN single point (20 atoms, 48 k-points, spin-polarised): 43 s on 4 vCPUs (Intel Xeon).", "r²SCAN single point, 23 runs (spin-polarised): from 19 s (20 atoms, 90 k-points, light settings) to 2.2 min (40 atoms, 168 k-points) on 16 vCPUs (Intel Xeon), summing to 15 min.", "r²SCAN relaxation (20 atoms, 128 k-points, spin-polarised, 5 steps): 67 s on 16 vCPUs (Intel Xeon).", "r²SCAN single point with band energies, 2 runs (20 atoms, 336 k-points, spin-polarised): 1.9 min (bands at 24 k-points) and 2.2 min (bands at 141 k-points) on 16 vCPUs (Intel Xeon).", "Together these used 5.4 vCPU-hours."]}}